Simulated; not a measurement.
{"film": "amorphous In–Zn oxide (In:Zn = 1:3)", "defect": "one H in an oxygen vacancy", "series": "Single H atoms in oxygen vacancies in amorphous In–Zn oxide (In:Zn = 1:3), from site to site", "method": "Plane-wave PAW DFT in our DFT code, at the one k-point (¼, ¼, ¼) and at the film's own fixed lattice. r²SCAN found the structures, with the middle of a smooth cutoff at 330 eV in the searches and then at 540 eV. HSE06, DD-PBE0 and HISS are single points at those structures, at 510 eV. DD-PBE0 has 1/ε∞ = 0.252 of exact exchange, by the film's calculated ε∞, and HISS is a double range-separated hybrid. An even number of electrons was relaxed without spin, and then tested for a lower magnetic state in r²SCAN, but in the hybrids only at saddles with a narrow gap. \"HSE06, relaxed\" is no single point, but has each structure converged again in HSE06. At each charge DFT relaxed starting structures about the site, and for a full shell that stayed there a learned potential proposed more. The lowest form at the site was taken, which needn't be the lowest in the cell. Where hops were searched, it then settled, step by step, into any lower minimum that it reaches with its electrons kept, either over less than 0.2 eV or, if that minimum is no hop away, by a way no higher than its lowest hop. Values are for the settled form unless they say otherwise. Only forms with the H on metal were searched, and a hydroxyl beside trapped electrons may lie lower. Further electrons count as the defect's if a metal within 4.2 Å of the H has a good share of them, so their trap may be a new bond beside it. Some starts at −1 moved metals or an O by 1 to 3 Å to make room for one, and how fast such a form arises is unknown. The learned potential followed up only the first round of those starts, and only where that gave a new or lower form. A formation energy has the Fermi level at the conduction edge, counts O from ½O₂ and H from ½H₂ at rest, and has Kumagai and Oba's correction for a charge's images. A level (q/q′) is the Fermi level at which those charges tie. Levels are counted from the same method's conduction edge in the perfect cell, with its atoms at rest, so a negative one is in the gap and a positive one in the band. That edge is at Γ, from a 2×2×2 mesh. Electrons that spread over more than a quarter of the atoms are the band's, and give no value. Atoms' shares and charges, lengths and harmonic wavenumbers are r²SCAN's. A free energy adds the ideal gas and three modes for each atom that comes or goes, and no other change in the film's vibrations or edges. To see whether the glass itself had relaxed, each full shell's form was undone, with any missing O put back in the best of up to 25 holes. A form one hop away wasn't, and may include such a gain. It's the end of one of the lowest few hops, and others may end lower. In, Ga and Zn count as bonded to O within 2.65, 2.35 and 2.5 Å, and to H within 2.45, 2.2 and 2.25. A bond to O is broken or made if it passes that by 0.15 Å on both sides. Coordinates are in Å from the O, the vacant site, the H or the middle of two H.", "film's_making": "The film is modelled by 7 cubic, periodic and stoichiometric cells of 153 atoms, with no surface and no hydrogen of their own. A learned potential cooled each from a melt, at 30 K/ps from 1,900 to 700 K, at no pressure. Most compositions were cooled more slowly, but those like this one then tend to crystallise. 3 more of this film's cells were dropped for beginning to crystallise. r²SCAN relaxed the cells to zero pressure, though a cube keeps a shear stress of about 1 GPa, and aged them: it put a vacancy (neutral, and +2) or a proton at each O, or a hydride beside each metal atom, relaxed, undid that and relaxed again, and kept any form that was over 0.04 eV lower with no O–O or metal–metal bond. A wider search can still find lower ones. A sputtered or ALD film isn't made so, and its structure may differ.", "known_errors": "At 34 sites r²SCAN's search was repeated with twice the effort and another seed. Of their 60 forms, 49 kept their energy within 0.05 eV. Seven came out lower, by up to 0.4 eV (about 30% of r²SCAN's gap), and four higher, by up to 0.75. Forms in five compositions were relaxed again in cells eight times as large, in r²SCAN at the lower cutoff and with no new search. Some bare vacancies then gave their electrons to the band, and fell by 0.4 to 1.5 eV (30% of r²SCAN's gap or more), so the small cell can hold forms that a film wouldn't. They were all three neutral ones whose filled level lay within 0.3 eV of the conduction edge, three of 13 from there to 0.7, and seven of nine at +1 within 0.6, but none of 13 deeper forms. With electrons kept at the defect, 39 levels moved by 0.05 eV (root mean square; 4% of that gap), and 81 formation energies by 0.06, but 20 others, in which more than five atoms move over 0.5 Å, by 0.18 (15%). At the same structures, 16 r²SCAN levels differed in VASP by 0.04 eV, and 40 formation energies by 0.07 (root mean squares; 3 and 5% of the gap). From each method's conduction edge, 29 levels lay on average 0.57 eV higher in r²SCAN than in the RPA with G₀W₀'s edge, and 0.40 higher in HSE06 (19 and 14% of G₀W₀'s gap). DD-PBE0's and HISS's differed from the RPA's by 2 and 5% of it (root mean squares), though their gaps are 17% wider. Those tests were made before starts that rearrange the film were added at −1. With about twice the starts, that form's energy then stayed within 0.05 eV at 11 of 16 sites, fell at two, by up to 0.7 eV (about half of r²SCAN's gap), and rose at three, by up to 0.5. In cells eight times as large, 20 forms with two electrons trapped beside one H were relaxed again too. Five of the nine whose filled level lay over r²SCAN's conduction edge or within 0.3 eV of it gave them to the band, but none of 11 deeper ones. With their electrons kept, their levels moved by 0.05 eV (root mean square; 3% of r²SCAN's gap). ", "lab_check": "We found no measured thermodynamic level or formation energy of this defect in an amorphous film, so those and their trends with composition are unchecked. In crystalline ZnO, r²SCAN makes H on an O site a shallow donor, as is observed. Five of hydrogen's harmonic wavenumbers in crystalline ZnO and In₂O₃ were 5.3% from measured ones in r²SCAN (root mean square, with the stretches' anharmonicity taken out), which just misses our bar of 5%. This defect's two were 8% low and 5% high. HSE06's gap of amorphous InGaZnO₄ is 21% under measured ones, and DD-PBE0's and HISS's are 8 to 9% over.", "cell": {"atoms": "In18 Zn54 O81", "side_Å": 12.42, "film's_density_g/cm³": 6.03}, "site": "cell 7, site 131 (InZn3), an O that was chosen at random, apart from its cell's others", "that_O_in_the_perfect_film": {"its_metals_(and_how_many_O_each_has)": "Zn at 1.98 Å (4 O), Zn at 2.03 Å (5 O), Zn at 2.04 Å (4 O), In at 2.06 Å (5 O)", "Bader_charge_e": -1.28, "electron's_potential_energy_over_the_mean_at_O_eV": 0.02, "atoms_within_3.5_Å_xyz": "O 0.00 0.00 0.00; Zn -0.93 1.66 0.57; Zn 0.70 -0.17 -1.89; Zn 1.88 0.29 0.74; In -1.01 -1.70 0.56; O 2.16 1.06 -1.02; O 0.10 -1.83 2.29; O 0.56 2.95 0.51; O -0.17 -2.00 -2.43; O -2.72 -1.42 -0.74; O -1.73 1.32 2.31; O -2.21 2.10 -0.90; O 0.04 1.49 -2.92; O 2.88 -1.37 1.04; In 1.14 2.82 -1.49"}, "cell's_gap_eV": {"r²SCAN": 0.84, "HSE06": 1.93, "DD-PBE0": 2.64, "HISS": 2.81, "HSE06, relaxed": 1.99}, "calculated_static_permittivity_in_the_correction": 13.3, "charges": [{"charge": "+1", "starting_structures": "27", "hydrogen_is": "H on metal", "hydrogen": [{"nearest_O_Å": 2.562, "its_metals": "Zn at 1.84 Å (3 O), In at 1.87 Å (4 O), Zn at 2.20 Å (4 O)", "Bader_charge_e": -0.44}], "from_the_chosen_site_Å": 0.67, "film's_change": {"furthest_move": "O by 1.08 Å", "move_over_0.5_Å": "3 O and 1 Zn", "bonds_broken": "1 In–O and 1 Zn–O", "bonds_made": "1 In–O and 3 Zn–O"}, "atoms_within_3.5_Å_xyz": "H 0.00 0.00 0.00; Zn -0.42 1.59 0.82; In -0.34 -1.64 0.82; Zn 1.31 -0.40 -1.72; O 2.42 0.65 -0.54; O -1.55 1.99 -0.73; O 1.11 -1.06 2.22; O -2.18 -1.54 -0.41; Zn 2.50 0.02 1.28; Zn -2.77 0.37 -1.08; O 0.43 -2.14 -2.12; O 0.71 1.27 -2.68; O -1.13 1.21 2.58; O 1.16 2.76 0.80; In 1.69 2.58 -1.21; Zn -1.53 -2.09 -2.20", "H's_wavenumbers_cm⁻¹": [1375, 765, 743], "formation_energy_eV": {"r²SCAN": 2.29, "HSE06": 2.26, "DD-PBE0": 2.58, "HISS": 2.75, "HSE06, relaxed": 2.29}, "of_which_the_images'_correction_in_r²SCAN_eV": 0.08, "to_add_for_a_free_energy_eV": {"for its O, against 0.2 bar of O₂": {"100 °C": -0.39}, "for its H, against 0.05 bar of H₂": {"100 °C": 0.29}, "note": "Those two gases can't be in equilibrium together. In H₂, water sets a far lower potential for O, which wasn't calculated."}}, {"charge": "0", "starting_structures": "2, of which 2 gave electrons to the conduction band", "no_form": "r²SCAN found none here, and the hybrids weren't tried."}, {"charge": "−1", "starting_structures": "54, of which 48 gave electrons to the conduction band, 1 went to another place or bonding and 1 trapped their charge elsewhere in the film", "hydrogen_is": "H on metal", "hydrogen": [{"nearest_O_Å": 2.498, "its_metals": "Zn at 1.70 Å (3 O), Zn at 1.79 Å (4 O)", "Bader_charge_e": -0.45}], "trapped_electrons": {"of_the_highest_filled_level": "In with 4 O has 19% (and gains 0.73 e), Zn with 3 O has 10% (and gains 0.23 e), Zn with 4 O has 7% (and gains 0.15 e)", "closest_of_those_metals": "In–Zn at 2.86 Å, against 3.36 in the perfect film"}, "from_the_chosen_site_Å": 2.37, "film's_change": {"furthest_move": "O by 0.42 Å"}, "atoms_within_3.5_Å_xyz": "H 0.00 0.00 0.00; Zn 1.28 -0.28 -1.08; Zn 0.44 1.64 0.56; Zn -1.63 0.78 -1.61; O 2.17 1.22 -0.16; O -2.51 0.71 0.14; O -0.56 -2.61 0.03; O -0.25 2.22 -1.67; O -0.46 1.57 2.38; O 1.49 -1.37 2.29; In -1.60 -2.07 -1.73; O 2.21 -2.01 -1.06; In -0.13 -0.45 3.17; O 1.19 0.15 -2.98; In 1.29 -2.83 0.79; Zn -2.90 -1.06 0.99; Zn -2.24 2.08 1.53; O -1.77 -1.75 2.46", "H's_wavenumbers_cm⁻¹": [1330, 1065, 588], "trapped_electrons'_Kohn–Sham_level_eV": {"r²SCAN": 0.24, "HSE06": -0.29, "DD-PBE0": -0.94, "HISS": -0.7, "HSE06, relaxed": -0.43}, "formation_energy_eV": {"r²SCAN": 4.88, "HSE06": 4.58, "DD-PBE0": 4.29, "HISS": 4.71, "HSE06, relaxed": 4.52}, "of_which_the_images'_correction_in_r²SCAN_eV": 0.09, "to_add_for_a_free_energy_eV": {"for its O, against 0.2 bar of O₂": {"100 °C": -0.39}, "for its H, against 0.05 bar of H₂": {"100 °C": 0.3}, "note": "Those two gases can't be in equilibrium together. In H₂, water sets a far lower potential for O, which wasn't calculated."}}], "level_(+1/−1)_from_the_conduction_edge_eV": {"r²SCAN": 1.3, "HSE06": 1.16, "DD-PBE0": 0.86, "HISS": 0.98, "HSE06, relaxed": 1.12}, "stable_charge_at_the_conduction_edge,_before_any_hop": {"r²SCAN": "+1", "HSE06": "+1", "DD-PBE0": "+1", "HISS": "+1", "HSE06, relaxed": "+1"}, "those_methods_agree_on_it": true, "formation_energy_of_this_site's_vacancy_with_no_H,_before_any_settling_elsewhere,_by_charge_eV": {"+2": {"r²SCAN": 2.19, "HSE06": 2.4, "DD-PBE0": 3.03, "HISS": 3.36, "HSE06, relaxed": 2.45}, "0": {"r²SCAN": 3.24, "HSE06": 3.04, "DD-PBE0": 3.07, "HISS": 3.43, "HSE06, relaxed": 3.04}}, "energy_of_filling_it_from_H₂,_for_each_H,_with_electrons_at_the_conduction_edge_eV": {"from charge 0 to +1": {"r²SCAN": -0.95, "HSE06": -0.78, "DD-PBE0": -0.49, "HISS": -0.67, "HSE06, relaxed": -0.75}, "from charge +2 to +1": {"r²SCAN": 0.1, "HSE06": -0.13, "DD-PBE0": -0.46, "HISS": -0.6, "HSE06, relaxed": -0.16}}, "notes": ["At charge −1, in r²SCAN and HSE06, the highest filled level lies over the conduction edge or within 0.3 eV of it, so in a larger cell the band may take its electrons."], "note_on_the_runs": "A run of rough relaxations has up to four, with the time of all and the steps of the longest.", "run_times": ["rough r²SCAN relaxations of a search, in our DFT code, 19 runs (153 atoms): 86 to 650 s each on 8 vCPUs (AMD EPYC).", "relaxations with a learned potential, and not DFT (153 atoms): 7 s on one shared H100.", "rough r²SCAN relaxations of a search, in our DFT code, 14 runs (153 atoms): 135 to 1,993 s each on 4 vCPUs (AMD EPYC, Intel Xeon).", "r²SCAN relaxation and single point, in our DFT code, 3 runs (153 atoms): 203 to 366 s each on 8 vCPUs (AMD EPYC, Intel Xeon).", "single points in HSE06, DD-PBE0, HISS, with the search for lower states, in our DFT code, 2 runs (153 atoms): 45 to 50 s each on one H200.", "HSE06 relaxation and single point, in our DFT code, 2 runs (153 atoms): 20 to 32 s each on one H200.", "r²SCAN force constants by finite differences, in our DFT code, 3 runs (153 atoms): 171 to 357 s each on 8 vCPUs (AMD EPYC, Intel Xeon).", "single points in HSE06, DD-PBE0, HISS, with the search for lower states, in our DFT code (153 atoms): 59 s on one H100.", "HSE06 relaxation and single point, in our DFT code (153 atoms): 23 s on one H100.", "the molecule O₂ in each method, in our DFT code (2 atoms): 72 s on one H200.", "the molecule H₂ in each method, in our DFT code (2 atoms): 55 s on one H200.", "rough r²SCAN relaxations of a search, in our DFT code (153 atoms): 7 s on one H200.", "r²SCAN relaxation and single point, in our DFT code (153 atoms): 12 s on one H200.", "single points in r²SCAN, HSE06, DD-PBE0, HISS, with the search for lower states, in our DFT code (153 atoms): 113 s on one H200.", "single points in HSE06, with the search for lower states, in our DFT code (153 atoms): 38 s on one H200."]}